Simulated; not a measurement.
{"formula": "RhRuO4", "space_group": "I4_1md", "property": "relaxed structure and formation energy", "method": {"name": "r²SCAN", "program": "dft", "known_error": "On oxides and halides in our tests, it missed measured formation enthalpies by 0.07 eV per atom and volumes by 1% on average. Its competing phases and elements may have used any of our builds. Put on one zero, their energies agreed within 0.13 meV per atom in nine of ten, but about one magnetic run in fifty ended in another state."}, "notes": ["A learned potential took the relaxation's first steps, and DFT finished it. No distortion of lower symmetry was looked for, except any that an order of spins or orbitals brings, so the crystal may be unstable against one.", "The hull is built from a list of measured and predicted phases of these elements, in the same method. Most of those were relaxed by a learned potential and then loosely by DFT, which in a few left the potential's cell as it was.", "In our tests the cohesive energies of 22 transition metals missed by 0.4 eV per atom on average, and a compound carries its elements' errors in proportion.", "The states at the Fermi level are averaged over about 0.1 eV.", "A label such as O1 counts that element's sites, in the structure's order.", "The formation energy is relative to fcc Rh, hcp Ru and O₂ molecules.", "Without a U, r²SCAN can turn an insulating oxide or halide with moments into a metal.", "The calculation leaves out spin–orbit coupling, which is strong on Ru, and can change or remove the moments, and with them the order and any gap.", "r²SCAN can give a metal moments that are too large, or that the real one lacks, and can choose the wrong order."], "structure": {"cell": {"a": 6.355, "c": 6.189}, "sites": [["Rh", "4a", 0, 0, 0], ["Ru", "4a", 0, 0, 0.4993], ["O", "8b", 0, 0.192, 0.2526], ["O", "8b", 0, 0.195, 0.7466]], "relaxed_in": "r²SCAN", "before_relaxation": {"source": "a calculated one from the Alexandria database", "space_group": "I4_1md", "cell": {"a": 6.445, "c": 6.255}, "sites": [["Rh", "4a", 0, 0, 0], ["Ru", "4a", 0, 0, 0.4997], ["O", "8b", 0, 0.1914, 0.2534], ["O", "8b", 0, 0.196, 0.7463]]}}, "values": {"formation_energy_eV_per_atom": -1.098, "energy_above_hull_meV_per_atom": 7, "cohesive_energy_eV_per_atom": 4.95, "band_gap_eV": 0.0, "states_at_fermi_level_per_eV_per_atom": 0.41, "unenhanced_sommerfeld_coefficient_mJ_per_K2_per_mol_of_atoms": 0.97, "density_g_per_cm3": 7.12, "volume_Å3_per_atom": 10.41, "magnetic_order": "antiferromagnetic", "kind_of_order_is_decided_in_this_method": true, "net_moment_μB_per_formula_unit": 0.0, "dimensions_of_bonding": 3, "is_polar": true, "nearest_neighbours_Å": {"Ru–O": 1.94, "Rh–O": 1.96}, "neighbours": {"Rh": "6 O (2 at 1.96, 2 at 1.98 and 2 at 2.00 Å) [RhO₆ octahedron, angles 76 to 104°]", "Ru": "6 O (2 at 1.94, 2 at 1.95 and 2 at 1.97 Å) [RuO₆ octahedron, angles 77 to 102°]", "O1": "1 Ru at 1.95 Å and 2 Rh at 1.96 and 1.98 Å", "O2": "2 Ru at 1.94 and 1.97 Å and 1 Rh at 2.00 Å"}, "shortest_distances_of_other_pairs_Å": {"Rh–Ru": 3.09, "Rh–Rh": 3.53, "Ru–Ru": 3.53}, "lowest_mixture_of_other_formulas": [{"formula": "Rh2RuO6", "space_group": "P4_2/mnm", "share_of_atoms": 0.75, "formation_energy_eV_per_atom": -1.063, "structure_is_by_analogy": true}, {"formula": "RuO2", "space_group": "P4_2/mnm", "share_of_atoms": 0.25, "formation_energy_eV_per_atom": -1.193, "structure_is_from": "the Materials Project"}], "energy_above_that_mixture_meV_per_atom": -2}, "notes_on_the_results": {"notes": ["Through its 6 O, Rh shares edges with 2 Ru, and corners with 4 Rh (Rh–O–Rh 128°) and 4 Ru. Through its 6 O, Ru shares edges with 2 Rh, and corners with 4 Rh and 4 Ru (Ru–O–Ru 129°).", "The crystal lies 7 meV per atom above another structure of this formula, one from OQMD in space group Cmmm. That structure has a formation energy of −1.105 eV per atom and 10.4 Å³ per atom, and is listed with 6 atoms in its primitive cell. On its own mesh of k-points, that structure's gap is zero in r²SCAN (a full calculation may find another magnetic order, and a gap that differs by about 1 eV).", "The relaxed crystal is itself among the listed phases, one from Alexandria."]}, "run_times": {"relaxation_and_ground_state": ["The learned potential PET-MAD, first guess at the structure, which DFT may not use (12 atoms): 13 s on 4 vCPUs (AMD EPYC).", "r²SCAN single point, 8 runs (12 atoms): from 10 s (6×6×6 k-mesh, light settings) to 24 s (6×6×6 k-mesh, spin-polarised, light settings) on 4 vCPUs (AMD EPYC), summing to 2.5 min.", "r²SCAN single point, 4 runs (spin-polarised): from 13 s (24 atoms, 108 k-points, light settings) to 21 s (12 atoms, 9×9×9 k-mesh) on 16 vCPUs (AMD EPYC), summing to 71 s.", "r²SCAN relaxation, 3 runs (12 atoms, 7×7×7 k-mesh): from 9 s (6 steps) to 20 s (spin-polarised, 5 steps) on 16 vCPUs (AMD EPYC), summing to 39 s.", "r²SCAN single point with band energies (12 atoms, 9×9×9 k-mesh, bands at 280 k-points, spin-polarised): 37 s on 16 vCPUs (AMD EPYC).", "Together these used 50 vCPU-minutes."]}}